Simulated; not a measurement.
{"formula": "La2FeO5", "space_group": "Pnma", "property": "phonon spectrum", "method": {"name": "harmonic phonons by finite displacements in r²SCAN+U", "program": "Our DFT code for the forces and phonopy 4.13 for the interpolation, with our own scripts for the force constants and sums", "known_error": "In our tests of r²SCAN, 11 of 136 crystals with a measured structure had an imaginary mode, and in 7 crystals whose lowest mode was at 20i to 73i cm⁻¹, VASP's lay within 9 cm⁻¹ of it."}, "notes": ["The force constants are from frozen waves at 8 distinct wavevectors, on a superlattice that is at least 7 Å across.", "The electrons are smeared by 0.15 eV, which weakens any anomaly that comes from the Fermi surface.", "The zone's boundary is listed only where a wave doubles the cell.", "r²SCAN can invent an imaginary mode in a magnetic metal: in our test it gave a stable ferromagnet (hcp Co) a large one, in two programs.", "The k-points can move a metal's low modes far: in our tests a denser mesh raised one by half in one metal, and made a large imaginary one real in another.", "The dispersion's lines are in the reciprocal axes of the conventional cell, and run from Γ up to the wave that doubles the primitive cell. A point with * is interpolated, which is least sure for the lowest branches, and can make a real mode imaginary. On a superlattice under 10 Å across, a low mode with * can be off by half or more, as one was in our test of HfVGe. Only the lowest and the highest modes are listed, and … stands for the rest.", "A negative frequency is an imaginary one.", "Wavevectors q are in the reciprocal axes of the conventional cell.", "The remaining notes are on the crystal's structure and ground state.", "r²SCAN+U can choose the wrong magnetic order, or give one to a crystal that really has none."], "caution": "Some of these results are doubtful; see the notes after them.", "structure": {"cell": {"a": 10.971, "b": 3.94, "c": 11.225}, "sites": [["La", "4c", 0.0762, 0.25, 0.2113], ["La", "4c", 0.1372, 0.25, 0.5644], ["Fe", "4c", 0.2121, 0.25, 0.8651], ["O", "4c", 0.0549, 0.25, 0.8077], ["O", "4c", 0.2106, 0.25, 0.0251], ["O", "4c", 0.245, 0.25, 0.3694], ["O", "4c", 0.2932, 0.25, 0.7235], ["O", "4c", 0.4817, 0.25, 0.0979]], "relaxed_in": "r²SCAN+U (U = 2.5 eV on Fe)", "starting_structure": "a calculated one from the Alexandria database"}, "values": {"has_imaginary_modes": true, "most_imaginary_frequency_cm-1": -70, "most_imaginary_at": "Γ", "highest_frequency_cm-1": 717, "optical_frequencies_at_gamma_cm-1": [-70, -63, -61, -56, 63, 74, 75, 76, 83, 83, 87, 93, 94, 103, 107, 107, 107, 110, 117, 118, 126, 136, 137, 141, 143, 162, 166, 173, 174, 175, 175, 196, 197, 197, 201, 203, 205, 209, 209, 210, 217, 231, 233, 236, 239, 287, 288, 291, 298, 308, 315, 319, 321, 322, 326, 329, 339, 339, 343, 345, 348, 348, 357, 363, 364, 365, 374, 379, 385, 391, 391, 391, 395, 443, 444, 454, 463, 467, 469, 471, 473, 494, 502, 528, 546, 570, 599, 606, 610, 647, 652, 707, 717], "frequencies_at_zone_boundary_cm-1": {"q = (0, 0, 1/2)": [-67, -67, -59, -59, 41, 41, 48, 48, 63, 63, 80, 80, 93, 93, 99, 99, 102, 102, 105, 105, 110, 110, 127, 127, 134, 134, 145, 145, 158, 158, 173, 173, 184, 184, 191, 191, 199, 199, 201, 201, 206, 206, 216, 216, 233, 233, 238, 238, 294, 294, 296, 296, 308, 308, 314, 314, 324, 324, 339, 339, 342, 342, 344, 344, 355, 355, 365, 365, 368, 368, 382, 382, 387, 387, 392, 392, 442, 442, 465, 465, 466, 466, 470, 470, 508, 508, 523, 523, 576, 576, 607, 607, 684, 684, 694, 694], "q = (1/2, 0, 0)": [-66, -66, -60, -60, 44, 44, 48, 48, 67, 67, 76, 76, 89, 89, 91, 91, 101, 101, 112, 112, 114, 114, 124, 124, 134, 134, 143, 143, 156, 156, 166, 166, 181, 181, 196, 196, 201, 201, 205, 205, 208, 208, 213, 213, 234, 234, 241, 241, 291, 291, 294, 294, 309, 309, 313, 313, 325, 325, 334, 334, 339, 339, 341, 341, 357, 357, 365, 365, 371, 371, 379, 379, 390, 390, 394, 394, 446, 446, 461, 461, 465, 465, 471, 471, 493, 493, 533, 533, 588, 588, 607, 607, 649, 649, 712, 712], "q = (1/2, 0, 1/2)": [-63, -63, -63, -63, 47, 47, 56, 56, 64, 64, 81, 81, 85, 85, 102, 102, 107, 107, 107, 107, 112, 112, 119, 119, 132, 132, 137, 137, 161, 161, 173, 173, 182, 182, 188, 188, 203, 203, 203, 203, 205, 205, 210, 210, 236, 236, 245, 245, 289, 289, 294, 294, 314, 314, 319, 319, 323, 323, 324, 324, 341, 341, 343, 343, 354, 354, 364, 364, 370, 370, 379, 379, 390, 390, 392, 392, 449, 449, 457, 457, 468, 468, 468, 468, 510, 510, 511, 511, 586, 586, 600, 600, 686, 686, 693, 693], "q = (0, 1/2, 0)": [72, 72, 85, 85, 89, 89, 101, 101, 109, 109, 110, 110, 115, 115, 119, 119, 134, 134, 139, 139, 155, 155, 159, 159, 180, 180, 184, 184, 185, 185, 197, 197, 200, 200, 217, 217, 226, 226, 230, 230, 239, 239, 245, 245, 261, 261, 267, 267, 272, 272, 278, 278, 286, 286, 296, 296, 305, 305, 311, 311, 344, 344, 345, 345, 353, 353, 366, 366, 378, 378, 390, 390, 406, 406, 414, 414, 453, 453, 463, 463, 490, 490, 497, 497, 533, 533, 544, 544, 559, 559, 569, 569, 634, 634, 637, 637], "q = (0, 1/2, 1/2)": [72, 72, 85, 85, 89, 89, 100, 100, 107, 107, 109, 109, 114, 114, 121, 121, 129, 129, 145, 145, 154, 154, 160, 160, 181, 181, 182, 182, 189, 189, 197, 197, 204, 204, 211, 211, 224, 224, 231, 231, 242, 242, 248, 248, 263, 263, 267, 267, 267, 267, 279, 279, 288, 288, 292, 292, 303, 303, 309, 309, 341, 341, 343, 343, 357, 357, 371, 371, 378, 378, 387, 387, 406, 406, 414, 414, 459, 459, 459, 459, 486, 486, 490, 490, 539, 539, 545, 545, 559, 559, 570, 570, 635, 635, 635, 635], "q = (1/2, 1/2, 0)": [82, 82, 82, 82, 91, 91, 91, 91, 102, 102, 102, 102, 115, 115, 115, 115, 141, 141, 141, 141, 159, 159, 159, 159, 179, 179, 179, 179, 196, 196, 196, 196, 203, 203, 203, 203, 228, 228, 228, 228, 242, 242, 242, 242, 264, 264, 264, 264, 277, 277, 277, 277, 292, 292, 292, 292, 308, 308, 308, 308, 344, 344, 344, 344, 362, 362, 362, 362, 382, 382, 382, 382, 410, 410, 410, 410, 458, 458, 458, 458, 494, 494, 494, 494, 537, 537, 537, 537, 565, 565, 565, 565, 636, 636, 636, 636], "q = (1/2, 1/2, 1/2)": [82, 82, 82, 82, 90, 90, 90, 90, 103, 103, 103, 103, 114, 114, 114, 114, 141, 141, 141, 141, 159, 159, 159, 159, 181, 181, 181, 181, 199, 199, 199, 199, 202, 202, 202, 202, 228, 228, 228, 228, 245, 245, 245, 245, 265, 265, 265, 265, 272, 272, 272, 272, 292, 292, 292, 292, 308, 308, 308, 308, 341, 341, 341, 341, 372, 372, 372, 372, 375, 375, 375, 375, 410, 410, 410, 410, 461, 461, 461, 461, 487, 487, 487, 487, 541, 541, 541, 541, 566, 566, 566, 566, 635, 635, 635, 635]}, "dispersion_cm-1": {"(ζ, 0, 0)": {"ζ = 0": [-70, -63, -61, -56, 0, 0, 0, 63, 74, 75, 75, 83, 83, 87, 93, 94, 103, "…", 610, 647, 652, 707, 717], "ζ = 1/4*": [-68, -63, -62, -57, 22, 25, 40, 62, 67, 71, 71, 80, 84, 86, 94, "…", 609, 648, 651, 708, 716], "ζ = 1/2": [-66, -66, -60, -60, 44, 44, 48, 48, 67, 67, 76, 76, 89, 89, 91, 91, 101, 101, 112, 112, 114, 114, 124, 124, 134, 134, 143, 143, 156, 156, "…", 533, 533, 588, 588, 607, 607, 649, 649, 712, 712]}, "(0, ζ, 0)": {"ζ = 0": [-70, -63, -61, -56, 0, 0, 0, 63, 74, 75, 75, 83, 83, 87, 93, 94, 103, "…", 610, 647, 652, 707, 717], "ζ = 1/4*": [54, 65, 72, 76, 81, 82, 88, 91, 91, 92, 95, 100, 111, 111, 119, "…", 601, 612, 622, 677, 685], "ζ = 1/2": [72, 72, 85, 85, 89, 89, 101, 101, 109, 109, 110, 110, 115, 115, 119, 119, 134, 134, 139, 139, 155, 155, 159, 159, 180, 180, 184, 184, 185, 185, "…", 544, 544, 559, 559, 569, 569, 634, 634, 637, 637]}, "(0, 0, ζ)": {"ζ = 0": [-70, -63, -61, -56, 0, 0, 0, 63, 74, 75, 75, 83, 83, 87, 93, 94, 103, "…", 610, 647, 652, 707, 717], "ζ = 1/4*": [-69, -64, -61, -57, 22, 26, 37, 58, 66, 71, 78, 80, 89, 93, 94, "…", 609, 660, 668, 701, 711], "ζ = 1/2": [-67, -67, -59, -59, 41, 41, 48, 48, 63, 63, 80, 80, 93, 93, 99, 99, 102, 102, 105, 105, 110, 110, 127, 127, 134, 134, 145, 145, 158, 158, "…", 523, 523, 576, 576, 607, 607, 684, 684, 694, 694]}}, "density_of_states": {"bin_width_cm-1": 40, "percent_of_modes": [1, 5, 12, 8, 10, 10, 6, 9, 8, 7, 4, 6, 3, 3, 3, 2, 2, 1], "percent_imaginary": 0.7}, "mean_frequency_cm-1": null, "zero_point_energy_meV_per_atom": null, "vibrational_entropy_J_per_K_mol_atoms": null, "isochoric_heat_capacity_J_per_K_mol_atoms": null}, "ground_state": {"method": "r²SCAN+U", "program": "our DFT code", "energy_above_hull_meV_per_atom": 82, "magnetic_order": "ferromagnetic", "kind_of_order_is_decided_in_this_method": false}, "notes_on_the_results": {"notes": ["The imaginary modes weren't calculated again with more k-points, although too few can make one where the bands are steep.", "There are imaginary modes at 4 of the 8 wavevectors that were calculated. The lowest calculated mode is 70i cm⁻¹ at Γ. It has 87% of its kinetic energy on Fe and 11% on O, and moves the atoms mostly along b. Fe moves furthest. So the crystal, as calculated, would distort at 0 K, unless zero-point motion prevents it. Heat can make such a structure stable, which harmonic phonons can't show.", "The sums over the modes don't count as values, since they need every mode to be real. With every imaginary mode, which is 0.7% of all, taken as a real one of the same size, the sums over the zone give a mean frequency of 288 cm⁻¹, a zero-point energy of 53.6 meV per atom, and at 298 K an entropy of 23.8 and a heat capacity of 20.7 J/(K·mol of atoms).", "It's calculated as a metal, without LO–TO splitting, so if the real crystal has a gap, the top of each band of modes may be too low.", "The forces are those of its calculated ferromagnetic order at 0 K.", "The remaining notes are on the crystal's structure and ground state.", "The magnetic order is undecided, since the lowest states are too close to rank with confidence.", "The ground state's Fermi level lies about 1.7 eV below a gap of about 0.6 eV, with 4 holes between them for every 32 atoms.", "The crystal comes out as a metal with its U, which suits insulators: a U favours moments, and an order of charges or orbitals that would open a gap can be missed."]}, "run_times": {"this_property": ["Our DFT code, r²SCAN+U single point, 129 runs (spin-polarised): from 27 s (32 atoms, 96 k-points) to 10 min (64 atoms, 48 k-points) on 16 vCPUs, summing to 7.2 h.", "phonopy, phonon spectrum and thermal properties from given force constants (32 atoms): 3 s on 4 vCPUs (Intel Xeon).", "phonopy, phonon density of states from given force constants (32 atoms): 2 s on 4 vCPUs (Intel Xeon).", "phonopy, phonon dispersion from given force constants (32 atoms): 2 s on 4 vCPUs (Intel Xeon).", "Together these used 116 vCPU-hours."]}}